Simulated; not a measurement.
{"material": "amorphous Sb₄₉Te₂₉Se₂₂", "nominal_atomic_percent": {"Sb": 49.0, "Se": 22.0, "Te": 29.0}, "how_its_cells_were_made": "A learned potential (a NEP) cooled 6 melts of about 100 atoms (starting temperature 1200 K) at 0.7 to 2.1 K/ps, under 0.3 GPa, and another, PET-MAD, annealed them. VASP, in r²SCAN+rVV10 without spin, then relaxed each glass's atoms and volume at 0 K. The melts were cooled under a load, which was chosen to bring six trial glasses near their measured densities. So fast a quench leaves more disorder than a real glass has, and the composition may really crystallise or unmix.", "cell": "Number 3 of 6. One cell's values scatter about the glass's.", "atoms_in_the_cell": {"Sb": 48, "Se": 22, "Te": 29}, "structure": {"method": "A learned potential's quench, last relaxed in r²SCAN+rVV10 by our DFT code.", "cubic_cell_side_angstrom": 14.776, "positions_angstrom": {"Sb": [[5.52, 2.28, 7.75], [8.05, 14.47, 2.75], [0.83, 4.38, 1.14], [9.51, 8.29, 7.7], [6.78, 11.44, 9.49], [8.04, 5.98, 6.57], [10.5, 12.25, 0.59], [1.83, 10.68, 1.97], [4.43, 14.49, 11.2], [13.94, 6.79, 1.1], [9.54, 5.84, 10.88], [4.77, 3.52, 14.76], [13.62, 10.43, 13.89], [3.83, 7.24, 0.89], [1.49, 1.21, 8.41], [13.47, 9.56, 6.44], [10.08, 0.74, 10.09], [11.19, 2.8, 2.18], [3.38, 2.46, 10.28], [0.01, 13.41, 5.82], [2.85, 8.46, 5.33], [13.78, 12.1, 10.03], [11.76, 0.43, 12.96], [1.51, 0.47, 14.23], [5.19, 0.04, 2.22], [12.94, 3.78, 9.58], [9.3, 10.32, 12.57], [3.05, 12.3, 8.01], [12.64, 13.77, 2.26], [1.25, 2.7, 12.28], [5.42, 6.78, 9.61], [5.94, 10.64, 0.1], [7.39, 4.72, 9.09], [7.01, 6.97, 13.32], [9.82, 9.86, 3.97], [7.98, 2.37, 13.18], [13.19, 2.07, 5.47], [1.93, 8.08, 8.1], [12.67, 5.41, 13.62], [3.51, 11.62, 12.03], [7.56, 2.06, 5.62], [2.98, 5.37, 8.63], [2.79, 2.82, 4.6], [3.94, 11.2, 5.43], [13.17, 7.95, 10.09], [5.8, 7.75, 6.86], [10.55, 14.07, 6.66], [10.39, 6.33, 2.57]], "Se": [[13.06, 14.65, 7.52], [2.27, 12.54, 3.89], [5.93, 3.86, 12.39], [8.43, 8.82, 14.56], [10.89, 3.52, 11.3], [14.7, 12.24, 0.75], [6.2, 5.93, 0.88], [14.38, 7.2, 7.31], [2.63, 1.81, 1.38], [5.54, 13.84, 8.89], [4.29, 10.34, 9.35], [0.14, 0.69, 4.1], [12.23, 12.67, 12.54], [9.53, 4.1, 3.71], [0.09, 10.23, 11.53], [9.77, 0.17, 14.62], [9.6, 13.17, 8.98], [0.62, 11.09, 8.0], [11.1, 0.7, 3.86], [7.67, 1.13, 10.91], [11.21, 6.34, 8.9], [8.28, 11.98, 2.06]], "Te": [[4.45, 4.6, 6.26], [5.55, 2.62, 3.38], [10.0, 5.06, 0.02], [13.63, 1.41, 0.14], [0.4, 8.89, 3.97], [12.63, 12.03, 4.57], [1.67, 13.57, 11.09], [11.33, 7.87, 5.41], [8.05, 7.76, 3.27], [11.49, 9.56, 1.74], [7.15, 12.17, 12.4], [11.67, 10.32, 8.92], [5.86, 0.62, 14.29], [4.78, 9.38, 2.58], [11.68, 7.84, 12.56], [2.69, 5.13, 13.63], [4.68, 8.71, 13.07], [3.65, 12.45, 0.05], [14.74, 5.46, 11.0], [3.63, 0.59, 6.33], [2.57, 5.55, 3.04], [0.59, 3.52, 6.99], [8.0, 8.69, 10.52], [0.92, 8.39, 14.35], [7.38, 14.02, 5.48], [14.03, 1.34, 10.61], [13.39, 4.24, 3.42], [7.34, 10.15, 6.62], [10.0, 2.06, 7.53]]}}, "density": {"method": "The volume that VASP's r²SCAN+rVV10 gave after the learned potential's quench.", "known_error": "It was about 4% under the measured density in 32 chalcogenide glasses and films.", "g_per_cm3": 5.81}, "thermal_conductivity": {"method": "Calculated by the harmonic theory of Allen and Feldman, in r²SCAN+rVV10 without spin, by our plane-wave PAW DFT code. That relaxed the cell's atoms again at its volume, to 0.003 eV/Å, and found its force constants by perturbation theory, at 300 eV and Γ. They were interpolated to 4×4×4 wavevectors. The long-ranged forces of the Born charges are left out in this cell, where the filled and empty levels at that k-point, which may be a defect's, lie within 0.5 eV, and the levels there are smeared by 0.05 eV. A mode's diffusivity sums its couplings to the others by the heat flux, and we gave that sum's delta function a Gaussian's standard deviation of 0.3 meV, which is four spacings of the lower half of the modes. The modes have Bose–Einstein statistics, and the structure is frozen at every temperature. Anharmonicity, the long free paths of sound waves, any electrons' heat and a film's interfaces are left out.", "known_error": "It usually reads low, and it failed its check on changes. For about 35 chalcogenide glasses and films at room temperature, it gave a median of about 0.75 of the measured value, and 0.6 to 1.15 for eight in ten. Most bulk selenides read about 0.7, as did Ge₂Sb₂Te₅, the best-measured film, while one laboratory's films and two Te-rich glasses mostly read high. It followed the changes among bulk Ge–Ga–Se glasses, but among like tellurides it did worse than assuming none. Other temperatures are unchecked, and many such glasses soften or crystallise below 600 K.", "at_300_k_w_per_m_k": 0.201, "along_x_y_and_z_at_300_k_w_per_m_k": [0.204, 0.198, 0.202], "by_temperature_w_per_m_k": {"100 K": 0.186, "150 K": 0.195, "200 K": 0.199, "250 K": 0.2, "300 K": 0.201, "400 K": 0.202, "500 K": 0.203, "600 K": 0.203}}, "notes_on_the_results": {"remarks": ["1 of the 6 melts showed Bragg peaks at first, and ended amorphous only when cooled again, faster."]}, "run_times": ["r²SCAN+rVV10 relaxation, perturbation theory and Allen–Feldman sums in our DFT code (99 atoms): 1,003 s on 16 vCPUs (AMD EPYC)."]}